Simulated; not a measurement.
{"series": "abstraction by a radical, as the face changes (reaction: Cl(g) + H* → HCl(g); crystal: Ge; cover of the other sites: H; at a surface Ge atom)", "what_changes": "the face", "about": "These values are gathered from the members' own records, and the series may have further members that aren't given here. A pair of members is compared in the methods that have both. The methods disagree on it if two put it in opposite orders, each by more than any stated margin, and it's otherwise too close to tell if one is within that margin. Signs are counted likewise. A percentage is null where the mean size is within the margin. Agreement between methods doesn't show that they're right.", "quantities": [{"quantity": "the largest rise on the whole way from the reactants to the products, any desorption included, in eV", "methods_and_checks": [{"for": ["(001)-2×1", "(110)"], "about": "Plane-wave PAW DFT on slabs in the DFT code, with no zero-point terms. A learned potential proposed the structures, r²SCAN+rVV10 converged them, and any other method is a single point on those. This sort of step missed our check against measurements. Against 3 measured activation energies for an H atom to take hydrogen from silicon or diamond, with zero-point terms added and the lowest of our mechanisms for each, r²SCAN+rVV10 was off by 0.15 eV on average (131% of their mean size), and too low in each. Most of that error is diamond's, as silicon has almost no barrier. RPBE has no dispersion term, so can put a state that dispersion binds, as it does a large adsorbed molecule, far too high. The methods' agreement is therefore also counted without it. A value “on a cluster” is a hybrid's on the slab, corrected to the named method on a cluster that is cut from it, and so isn't independent of that hybrid's."}, {"for": ["(111)"], "about": "Plane-wave PAW DFT on slabs in the DFT code, with no zero-point terms. A learned potential proposed the structures, r²SCAN+rVV10 converged them, and any other method is a single point on those. This sort of step missed our check against measurements. Against 3 measured activation energies for an H atom to take hydrogen from silicon or diamond, with zero-point terms added and the lowest of our mechanisms for each, r²SCAN+rVV10 was off by 0.15 eV on average (131% of their mean size), and too low in each. Most of that error is diamond's, as silicon has almost no barrier. RPBE has no dispersion term, so can put a state that dispersion binds, as it does a large adsorbed molecule, far too high. The methods' agreement is therefore also counted without it."}], "members": [{"member": "(001)-2×1", "note": "A path with no barrier was found. The rise from the adsorbed complex is unknown."}, {"member": "(110)", "note": "No saddle was found.", "r²SCAN+rVV10": 0.22, "CCSD(T) on a cluster": 0.17, "HSE06-D3(BJ)": 0.26, "rev-vdW-DF2": 0.22, "RPBE": 0.01, "ωB97M-V on a cluster": 0.17}, {"member": "(111)", "note": "Its own record lists a doubt. It counts from the gas bound at another site. One of its states has partly filled levels, and so no true spin state.", "r²SCAN+rVV10": 0.39, "HSE06-D3(BJ)": 0.45, "rev-vdW-DF2": 0.34, "RPBE": 0.31}], "agreement": {"margin": 0.03, "all methods but CCSD(T) on a cluster and RPBE and ωB97M-V on a cluster": {"on_each_member's_sign": {"agree": 2, "disagree": 0}, "on_each_pair's_order": {"agree": 1, "disagree": 0}}, "all methods": {"on_each_member's_sign": {"agree": 1, "disagree": 0, "too_close_to_tell": 1}, "on_each_pair's_order": {"agree": 1, "disagree": 0}}, "HSE06-D3(BJ) against r²SCAN+rVV10": {"on_each_member's_sign": {"agree": 2, "disagree": 0}, "on_each_pair's_order": {"agree": 1, "disagree": 0}, "mean_difference": 0.05, "mean_absolute_difference_as_percent_of_the_mean_size": 16.4, "mean_absolute_difference_in_changes_between_members_as_percent_of_their_mean_size": 11.8}, "rev-vdW-DF2 against r²SCAN+rVV10": {"on_each_member's_sign": {"agree": 2, "disagree": 0}, "on_each_pair's_order": {"agree": 1, "disagree": 0}, "mean_difference": -0.025, "mean_absolute_difference_as_percent_of_the_mean_size": 8.2, "mean_absolute_difference_in_changes_between_members_as_percent_of_their_mean_size": 29.4}, "RPBE against r²SCAN+rVV10": {"on_each_member's_sign": {"agree": 1, "disagree": 0, "too_close_to_tell": 1}, "on_each_pair's_order": {"agree": 1, "disagree": 0}, "mean_difference": -0.145, "mean_absolute_difference_as_percent_of_the_mean_size": 47.5, "mean_absolute_difference_in_changes_between_members_as_percent_of_their_mean_size": 76.5}}}, {"quantity": "the adsorption energy, in eV", "methods_and_checks": [{"for": ["(001)-2×1"], "about": "Plane-wave PAW DFT on slabs in the DFT code, with no zero-point terms. A learned potential proposed the structures, r²SCAN+rVV10 converged them, and any other method is a single point on those. This sort of step missed our check against measurements. Against 3 measured activation energies for an H atom to take hydrogen from silicon or diamond, with zero-point terms added and the lowest of our mechanisms for each, r²SCAN+rVV10 was off by 0.15 eV on average (131% of their mean size), and too low in each. Most of that error is diamond's, as silicon has almost no barrier. RPBE has no dispersion term, so can put a state that dispersion binds, as it does a large adsorbed molecule, far too high. The methods' agreement is therefore also counted without it. A value “on a cluster” is a hybrid's on the slab, corrected to the named method on a cluster that is cut from it, and so isn't independent of that hybrid's."}, {"for": ["(111)"], "about": "Plane-wave PAW DFT on slabs in the DFT code, with no zero-point terms. A learned potential proposed the structures, r²SCAN+rVV10 converged them, and any other method is a single point on those. This sort of step missed our check against measurements. Against 3 measured activation energies for an H atom to take hydrogen from silicon or diamond, with zero-point terms added and the lowest of our mechanisms for each, r²SCAN+rVV10 was off by 0.15 eV on average (131% of their mean size), and too low in each. Most of that error is diamond's, as silicon has almost no barrier. RPBE has no dispersion term, so can put a state that dispersion binds, as it does a large adsorbed molecule, far too high. The methods' agreement is therefore also counted without it."}], "members": [{"member": "(001)-2×1", "note": "Its own record lists a doubt. In its adsorbed state the surface is already a radical, so the gas has begun to react.", "r²SCAN+rVV10": -1.83, "HSE06-D3(BJ)": -1.77, "rev-vdW-DF2": -1.89, "RPBE": -1.41, "ωB97M-V on a cluster": -1.76}, {"member": "(111)", "note": "Its own record lists a doubt. One of its states has partly filled levels, and so no true spin state.", "r²SCAN+rVV10": -1.62, "HSE06-D3(BJ)": -1.39, "rev-vdW-DF2": -1.88, "RPBE": -1.43}], "agreement": {"margin": 0.03, "all methods but RPBE and ωB97M-V on a cluster": {"on_each_member's_sign": {"agree": 2, "disagree": 0}, "on_each_pair's_order": {"agree": 0, "disagree": 0, "too_close_to_tell": 1}}, "all methods": {"on_each_member's_sign": {"agree": 2, "disagree": 0}, "on_each_pair's_order": {"agree": 0, "disagree": 0, "too_close_to_tell": 1}}, "HSE06-D3(BJ) against r²SCAN+rVV10": {"on_each_member's_sign": {"agree": 2, "disagree": 0}, "on_each_pair's_order": {"agree": 1, "disagree": 0}, "mean_difference": 0.145, "mean_absolute_difference_as_percent_of_the_mean_size": 8.4, "mean_absolute_difference_in_changes_between_members_as_percent_of_their_mean_size": 81.0}, "rev-vdW-DF2 against r²SCAN+rVV10": {"on_each_member's_sign": {"agree": 2, "disagree": 0}, "on_each_pair's_order": {"agree": 0, "disagree": 0, "too_close_to_tell": 1}, "mean_difference": -0.16, "mean_absolute_difference_as_percent_of_the_mean_size": 9.3, "mean_absolute_difference_in_changes_between_members_as_percent_of_their_mean_size": 95.2}, "RPBE against r²SCAN+rVV10": {"on_each_member's_sign": {"agree": 2, "disagree": 0}, "on_each_pair's_order": {"agree": 0, "disagree": 0, "too_close_to_tell": 1}, "mean_difference": 0.305, "mean_absolute_difference_as_percent_of_the_mean_size": 17.7, "mean_absolute_difference_in_changes_between_members_as_percent_of_their_mean_size": 109.5}}}, {"quantity": "the reaction energy, in eV", "methods_and_checks": [{"for": ["(001)-2×1", "(110)"], "about": "Plane-wave PAW DFT on slabs in the DFT code, with no zero-point terms. A learned potential proposed the structures, r²SCAN+rVV10 converged them, and any other method is a single point on those. This sort of step missed our check against measurements. Against 3 measured activation energies for an H atom to take hydrogen from silicon or diamond, with zero-point terms added and the lowest of our mechanisms for each, r²SCAN+rVV10 was off by 0.15 eV on average (131% of their mean size), and too low in each. Most of that error is diamond's, as silicon has almost no barrier. RPBE has no dispersion term, so can put a state that dispersion binds, as it does a large adsorbed molecule, far too high. The methods' agreement is therefore also counted without it. A value “on a cluster” is a hybrid's on the slab, corrected to the named method on a cluster that is cut from it, and so isn't independent of that hybrid's."}, {"for": ["(111)"], "about": "Plane-wave PAW DFT on slabs in the DFT code, with no zero-point terms. A learned potential proposed the structures, r²SCAN+rVV10 converged them, and any other method is a single point on those. This sort of step missed our check against measurements. Against 3 measured activation energies for an H atom to take hydrogen from silicon or diamond, with zero-point terms added and the lowest of our mechanisms for each, r²SCAN+rVV10 was off by 0.15 eV on average (131% of their mean size), and too low in each. Most of that error is diamond's, as silicon has almost no barrier. RPBE has no dispersion term, so can put a state that dispersion binds, as it does a large adsorbed molecule, far too high. The methods' agreement is therefore also counted without it."}], "members": [{"member": "(001)-2×1", "note": "Its own record lists a doubt.", "r²SCAN+rVV10": -1.43, "HSE06-D3(BJ)": -1.42, "rev-vdW-DF2": -1.54, "RPBE": -1.54, "ωB97M-V on a cluster": -1.38}, {"member": "(110)", "r²SCAN+rVV10": -1.43, "CCSD(T) on a cluster": -1.28, "HSE06-D3(BJ)": -1.41, "rev-vdW-DF2": -1.55, "RPBE": -1.56, "ωB97M-V on a cluster": -1.38}, {"member": "(111)", "note": "Its own record lists a doubt. One of its states has partly filled levels, and so no true spin state.", "r²SCAN+rVV10": -1.4, "HSE06-D3(BJ)": -1.19, "rev-vdW-DF2": -1.85, "RPBE": -1.84}], "agreement": {"margin": 0.03, "all methods but RPBE and ωB97M-V on a cluster and CCSD(T) on a cluster": {"on_each_member's_sign": {"agree": 3, "disagree": 0}, "on_each_pair's_order": {"agree": 0, "disagree": 2, "too_close_to_tell": 1}}, "all methods": {"on_each_member's_sign": {"agree": 3, "disagree": 0}, "on_each_pair's_order": {"agree": 0, "disagree": 2, "too_close_to_tell": 1}}, "HSE06-D3(BJ) against r²SCAN+rVV10": {"on_each_member's_sign": {"agree": 3, "disagree": 0}, "on_each_pair's_order": {"agree": 0, "disagree": 0, "too_close_to_tell": 3}, "mean_difference": 0.08, "mean_absolute_difference_as_percent_of_the_mean_size": 5.6, "mean_absolute_difference_in_changes_between_members_as_percent_of_their_mean_size": null}, "rev-vdW-DF2 against r²SCAN+rVV10": {"on_each_member's_sign": {"agree": 3, "disagree": 0}, "on_each_pair's_order": {"agree": 0, "disagree": 0, "too_close_to_tell": 3}, "mean_difference": -0.227, "mean_absolute_difference_as_percent_of_the_mean_size": 16.0, "mean_absolute_difference_in_changes_between_members_as_percent_of_their_mean_size": null}, "RPBE against r²SCAN+rVV10": {"on_each_member's_sign": {"agree": 3, "disagree": 0}, "on_each_pair's_order": {"agree": 0, "disagree": 0, "too_close_to_tell": 3}, "mean_difference": -0.227, "mean_absolute_difference_as_percent_of_the_mean_size": 16.0, "mean_absolute_difference_in_changes_between_members_as_percent_of_their_mean_size": null}, "ωB97M-V on a cluster against r²SCAN+rVV10": {"on_each_member's_sign": {"agree": 2, "disagree": 0}, "on_each_pair's_order": {"agree": 0, "disagree": 0, "too_close_to_tell": 1}, "mean_difference": 0.05, "mean_absolute_difference_as_percent_of_the_mean_size": 3.5, "mean_absolute_difference_in_changes_between_members_as_percent_of_their_mean_size": null}}}]}